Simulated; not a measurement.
{"formula": "Lu2Si2O7", "space_group": "C2/m", "property": "point defect", "of": {"defect": "Fe on Lu's site"}, "method": {"name": "r²SCAN supercell at one k-point, searched from several starting structures in PBEsol, corrected for its size, and set against HSE06's band edges", "program": "VASP 6.6.1, with our DFT code for the band edges and the permittivity, and pydefect 0.10.1 for the correction", "known_error": "Twenty-nine levels of Ti to Cu, nearly all in tetrahedral semiconductors, were 0.2 eV from measured ones on average, but both in gaps of over 3.5 eV were 0.8 too high; formation energies were 0.5 eV off for Schottky and Frenkel pairs, nearly all in halides, and a like calculation of neutral oxygen vacancies was 0.8 eV off."}, "notes": ["Charges from +3 to −3 were calculated, in a supercell of 66 atoms whose images lie 9.5 Å apart. There, at one mean-value k-point, away from Γ, VASP relaxed 56 defect structures with PBEsol, and then, with r²SCAN, the best at each charge that the defect held. A relaxation stops, often at its first step in the second functional, once it is predicted to gain under 4 meV more in the first or 8 meV in the second, and that gain is counted. One that runs out of steps may have up to 50 meV left. The size correction (after Kumagai and Oba) uses a static permittivity of 7.8 to 9.3 by axis.", "The remaining notes are on the crystal's structure and ground state.", "The gap in r²SCAN is typically 20 to 30% too narrow, by our tests."], "caution": "Some of these results are doubtful; see the notes after them.", "structure": {"cell": {"a": 6.758, "b": 8.831, "c": 4.727, "beta": 102.09}, "sites": [["Lu", "4g", 0, 0.3076, 0], ["Si", "4i", 0.22, 0, 0.4113], ["O", "2c", 0, 0, 0.5], ["O", "4i", 0.3846, 0, 0.7153], ["O", "8j", 0.2362, 0.1515, 0.2197]], "relaxed_in": "r²SCAN", "starting_structure": "a measured one from the Crystallography Open Database"}, "values": {"stable_charges": null, "transition_levels": null, "formation_energy_with_fermi_level_at_valence_band_top_eV": null, "formation_energy_with_fermi_level_in_mid_gap_eV": null}, "ground_state": {"method": "r²SCAN", "program": "our DFT code", "energy_above_hull_meV_per_atom": 0, "magnetic_order": "none"}, "notes_on_the_results": {"notes": ["The band edges are HSE06's, by our DFT code, 6.5 eV apart. Aligned by the mean electrostatic potential, HSE06's valence-band top lies 0.88 eV below r²SCAN's, and its conduction-band bottom 0.34 eV above r²SCAN's, whose gap is 5.31 eV with the supercell's settings. Unless it is said below, a deep level stays put while those edges move, so its depth changes by that edge's shift.", "The defect's levels aren't settled, since at a charge of −3 the whole cell rearranged. Started from the same rearrangement, the perfect supercell gains nothing that matters in PBEsol, so the rearrangement is the defect's own, and reaches too far for this cell.", "The study goes on without counting those runs of the defect, so none of the numbers below is settled. As the Fermi level rises through the gap, the defect's charge goes from +2 to +1, then 0, then −1. (+2/+1) lies 0.33 eV above the valence-band top and 6.21 eV below the conduction-band bottom. (+1/0) lies 0.60 eV above the valence-band top and 5.94 eV below the conduction-band bottom. (0/−1) lies 3.75 eV above the valence-band top and 2.78 eV below the conduction-band bottom.", "At a charge of −1, with four unpaired electrons and 95% of the atoms' spin on one Fe, it has 6 O at 2.09 to 2.43 Å, where Lu had 6 O at 2.20 to 2.27 Å. At a charge of 0, with five unpaired electrons and 87% of the atoms' spin on one Fe, it has 6 O at 2.07 to 2.14 Å, where Lu had 6 O at 2.20 to 2.27 Å. At a charge of +1, with four unpaired electrons and 88% of the atoms' spin on one Fe, it has 6 O at 1.98 to 2.10 Å, where Lu had 6 O at 2.20 to 2.27 Å. At a charge of +2, with three unpaired electrons and 89% of the atoms' spin on one Fe, it has 6 O at 1.92 to 1.99 Å, where Lu had 6 O at 2.20 to 2.27 Å.", "Formation energy, not settled: 0.80 eV with the Fermi level in mid-gap (−0.12 eV at the valence-band top and −1.98 eV at the conduction-band bottom), under the conditions of growth that favour the defect most, with chemical potentials, counted from the elements at 0 K, of −0.65 eV for Fe and −6.54 eV for Lu, in equilibrium with solid SiO₂ from the Materials Project and solid Fe₂O₃ from the Materials Project. Where the energy is below zero, the defect would form until it had moved the Fermi level.", "At a charge of −1 the defect can capture a hole from the valence-band top, which frees 3.75 eV. Its luminescence isn't settled, since its levels aren't, so these numbers are only for information. The atoms then move, by 3.0 amu^½ Å in mass-weighted distance, and give 1.07 eV to phonons, so the emission peaks at 2.68 eV. Of that relaxation, 0.41 eV is the correction for the cell's size, mostly for the ions' polarisation beyond it. The motion and its forces are only those within the cell. By the forces that set off that motion, the phonons' mean energy is 70 meV, and so the Huang–Rhys factor is 15. That makes the band 0.64 eV wide at half its height in the cold, and 0.69 eV at 300 K. The two states' parabolas cross 1.7 eV up, which is the classical barrier to capture without light. Any error in HSE06's gap passes into these energies.", "At a charge of +3 and −3 at least one starting structure didn't settle, or rearranged the whole cell, and is left out. Where Fe has a partly filled d or f shell, its levels are less sure, since r²SCAN misplaces such a shell. (+1/0) lies inside r²SCAN's own valence band, and is in the gap only if it really stays put while that edge moves to HSE06's.", "Places off the site weren't searched at a charge of −1, and so small an ion may lie lower at one. Only the nearest neighbours are listed, so longer bonds may be left out."]}, "run_times": {"this_property": ["Our DFT code, r²SCAN single point (11 atoms, 75 k-points): 6 s on 4 vCPUs (Intel Xeon 6975P-C).", "Our DFT code, HSE06 single point with band energies (11 atoms, 36 k-points, bands at 4 k-points): 41 s on 16 vCPUs (AMD EPYC).", "Our DFT code, r²SCAN single point with band energies (11 atoms, 144 k-points, bands at 4 k-points): 12 s on 4 vCPUs (AMD EPYC).", "Our DFT code, r²SCAN DFPT Γ-point phonons, permittivity and Born charges with their ground state (11 atoms, 75 k-points, further k-points of its own for the field's response): 27 s on 16 vCPUs (AMD EPYC).", "pydefect, finite-size charge corrections, 55 runs: 1 to 4 s each on 4 vCPUs, summing to 2.3 min.", "Its runs, timed or not, include those on the perfect crystal, and any on an element, but not those behind its hull of competing phases."]}}